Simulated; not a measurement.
{"formula": "AuTe2I", "space_group": "Pmma", "property": "band gap", "method": {"name": "HSE06, without phonons or spin–orbit coupling, but for the values that name the coupling", "program": "dft", "known_error": "In our tests HSE06 closed several narrow gaps, of up to 0.3 eV, and an optical one of 0.75 eV. A zero can also be false where the real crystal has a lower symmetry."}, "notes": ["The calculation keeps the crystal's symmetry, so it could miss a gap that needs orbitals or charges to order, or atoms to pair."], "values": {"band_gap_eV": 0.0, "band_gap_with_spin_orbit_eV": 0.0}, "structure": {"cell": {"a": 12.763, "b": 4.075, "c": 4.764}, "sites": [["Au", "2a", 0, 0, 0], ["Te", "4j", 0.0811, 0.5, 0.3036], ["I", "2e", 0.25, 0, 0.7709]], "relaxed_in": "r²SCAN+rVV10", "starting_structure": "a measured one from the Crystallography Open Database"}, "ground_state": {"method": "r²SCAN+rVV10", "program": "dft", "energy_above_hull_meV_per_atom": 0, "band_gap_eV": 0.0, "band_gap_with_spin_orbit_eV": 0.0, "magnetic_order": "none"}, "notes_on_the_results": {"notes": ["The valence and conduction bands overlap, by at least 0.25 eV.", "When HSE06 is made self-consistent with spin–orbit coupling, any gap is still under 0.05 eV.", "The remaining notes are on the crystal's structure and ground state.", "Spin–orbit coupling takes the ground state's density of states at the Fermi level from 0.08 to 0.11 per eV per atom."]}, "run_times": {"this_property": ["HSE06 single point with band energies (8 atoms, 72 k-points, bands at 3 k-points): 35 s on 16 vCPUs (AMD EPYC).", "HSE06+SOC single point with band energies (8 atoms, 72 k-points, bands at 2 k-points): 2.7 min on 32 vCPUs (AMD EPYC).", "Together these used 97 vCPU-minutes."]}}